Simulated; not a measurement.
{"formula": "TlIn2AlF6", "space_group": "P-1", "property": "orbital make-up of the electronic states", "method": {"name": "r²SCAN, with Löwdin's projections of the states", "program": "our DFT code", "known_error": "In our tests on 61 crystals, our DFT code and VASP agreed within 0.05 eV on a centre and 1 point on a share nine times in ten, but another choice of orbitals often changes a share by 10 to 60% of itself, and typically moves a centre by 0.1 eV, or by 0.3 for an early metal's d and 0.7 for a metal's p."}, "notes": ["Our DFT code projects the states on free atoms' orbitals, made orthogonal by Löwdin's method, and our own script averages over energy, so counts and shares are approximate.", "A shell's centre is the mean energy of the middle 80% of its filled states, over all its element's atoms, and its marks are the means around their 10% and 90% points. Its count includes its share of the bonds, so a formally empty shell has one too.", "What a shell has below the lowest energy that is counted, as in the 2s bands of N, O and F, is left out, so its count can be short.", "Energies are from the valence-band top, and states are counted down to −12 eV, or −17 for Tl 6s and In 5s. A shell may have gaps between its marks, so its centre is a mean and needn't be a level. Weight in a distant band can pull a mark far out, and the centre too.", "The shares of the highest filled and the lowest empty state are means over any states that are degenerate with them. Those within 0.3 eV can differ, since a flatter band nearby can outweigh that state.", "The rest of the states lies in shells that aren't named, such as most elements' outer s, or in no orbital, as between the atoms.", "These states are calculated without spin–orbit coupling, which would split In 5p and Tl 6p.", "The remaining notes are on the crystal's structure and ground state.", "Without spin–orbit coupling, the gap in r²SCAN of a halide of Tl or Pb is typically about 10% too narrow.", "With spin–orbit coupling a gap in r²SCAN is usually too narrow, so it needn't be nearer the real one than the gap without."], "caution": "The crystal's structure or ground state is in some doubt; see the notes after the results.", "values": {"filled_shells": {"Tl 6s": {"electrons_per_atom": 1.8, "centre_eV": -3.99, "lower_mark_eV": -6.2, "upper_mark_eV": -1.7}, "Tl 6p": {"electrons_per_atom": 0.7, "centre_eV": -2.64, "lower_mark_eV": -5.9, "upper_mark_eV": -0.5}, "In 5s": {"electrons_per_atom": 1.6, "centre_eV": -1.68, "lower_mark_eV": -6.2, "upper_mark_eV": -0.2}, "In 5p": {"electrons_per_atom": 0.6, "centre_eV": -4.17, "lower_mark_eV": -6.2, "upper_mark_eV": -0.6}, "Al 3p": {"electrons_per_atom": 0.5, "centre_eV": -5.83, "lower_mark_eV": -6.4, "upper_mark_eV": -3.8}, "F 2p": {"electrons_per_atom": 5.6, "centre_eV": -4.65, "lower_mark_eV": -6.4, "upper_mark_eV": -3.2}}, "shares_within_0.3_eV_of_the_valence_band_top_percent": {"In 5s": 64, "F 2p": 19, "In 5p": 6, "Tl 6s": 5, "Tl 6p": 3, "Al 3p": 1, "the rest": 1}, "shares_within_0.3_eV_of_the_conduction_band_bottom_percent": {"In 5p": 42, "Tl 6p": 41, "F 2p": 6, "In 5s": 5, "the rest": 7}, "shares_of_the_highest_filled_state_percent": {"In 5s": 64, "F 2p": 20, "Tl 6s": 8, "In 5p": 6, "Al 3p": 1, "the rest": 1}, "shares_of_the_lowest_empty_state_percent": {"In 5p": 44, "Tl 6p": 40, "F 2p": 4, "In 5s": 3, "the rest": 8}}, "structure": {"cell": {"a": 5.523, "b": 5.573, "c": 6.704, "alpha": 71.84, "beta": 70.37, "gamma": 62.24}, "sites": [["Tl", "1a", 0, 0, 0], ["In", "2i", 0.2368, 0.2424, 0.2792], ["Al", "1h", 0.5, 0.5, 0.5], ["F", "2i", 0.2206, 0.3699, 0.6091], ["F", "2i", 0.2578, 0.8318, 0.5782], ["F", "2i", 0.3985, 0.6159, 0.2484]], "relaxed_in": "r²SCAN", "starting_structure": "a calculated one from the Alexandria database"}, "ground_state": {"method": "r²SCAN", "program": "our DFT code", "energy_above_hull_meV_per_atom": 49, "magnetic_order": "none"}, "notes_on_the_results": {"notes": ["The remaining notes are on the crystal's structure and ground state.", "The crystal's relaxation moved far from the starting structure."]}, "run_times": {"this_property": ["Our DFT code, r²SCAN single point with density of states (10 atoms, 120 k-points, 1,296-point k-mesh for the density of states): 57 s on 16 vCPUs (Intel Xeon)."]}}